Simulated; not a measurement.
{"formula": "HfZrTiIn", "space_group": "P4/nmm", "property": "relaxed structure and formation energy", "method": {"name": "r²SCAN", "program": "dft", "known_error": "On alloys and other crystals with few anions or none in our tests, it missed measured formation enthalpies by 0.05 eV per atom and volumes by 1.5% on average. Its competing phases and elements may have used any of our builds. Put on one zero, their energies agreed within 0.13 meV per atom in nine of ten, but about one magnetic run in fifty ended in another state."}, "notes": ["A learned potential took the relaxation's first steps, and DFT finished it. No distortion of lower symmetry was looked for, except any that an order of spins or orbitals brings, so the crystal may be unstable against one.", "The values with spin–orbit coupling rest on a further run, with no atom moved and the spins started along c. All the others leave it out.", "The hull is built from a list of measured and predicted phases of these elements, in the same method. Most of those were relaxed by a learned potential and then loosely by DFT, which in a few left the potential's cell as it was.", "In our tests the cohesive energies of 22 transition metals missed by 0.4 eV per atom on average, and a compound carries its elements' errors in proportion.", "The states at the Fermi level are averaged over about 0.1 eV.", "Our list of phases has no other structure of this formula, so none was compared."], "caution": "Some of these results are doubtful; see the notes after them.", "structure": {"origin_choice": 2, "cell": {"a": 4.267, "c": 9.195}, "sites": [["Hf", "2a", 0.75, 0.25, 0], ["Zr", "2c", 0.25, 0.25, 0.2565], ["Ti", "2b", 0.75, 0.25, 0.5], ["In", "2c", 0.25, 0.25, 0.7379]], "relaxed_in": "r²SCAN", "before_relaxation": {"source": "a calculated one from the Alexandria database", "space_group": "P4/nmm", "origin_choice": 2, "cell": {"a": 4.285, "c": 9.134}, "sites": [["Hf", "2a", 0.75, 0.25, 0], ["Zr", "2c", 0.25, 0.25, 0.2587], ["Ti", "2b", 0.75, 0.25, 0.5], ["In", "2c", 0.25, 0.25, 0.7372]]}}, "values": {"formation_energy_eV_per_atom": -0.178, "energy_above_hull_meV_per_atom": 52, "cohesive_energy_eV_per_atom": 4.96, "band_gap_eV": 0.0, "states_at_fermi_level_per_eV_per_atom": 0.97, "unenhanced_sommerfeld_coefficient_mJ_per_K2_per_mol_of_atoms": 2.28, "density_g_per_cm3": 8.58, "volume_Å3_per_atom": 20.93, "magnetic_order": "antiferromagnetic", "kind_of_order_is_decided_in_this_method": true, "net_moment_μB_per_formula_unit": 0.0, "formation_energy_with_spin_orbit_eV_per_atom": -0.18, "band_gap_with_spin_orbit_eV": 0.0, "states_at_fermi_level_with_spin_orbit_per_eV_per_atom": 0.97, "dimensions_of_bonding": 3, "is_polar": false, "nearest_neighbours_Å": {"Hf–Hf": 3.02, "Ti–Ti": 3.02, "Zr–In": 3.02}, "neighbours": {"Hf": "4 Hf at 3.02 Å, 4 Zr at 3.18 Å and 4 In at 3.22 Å [cuboctahedron]", "Zr": "4 In at 3.02 Å, 4 Ti at 3.09 Å and 4 Hf at 3.18 Å [cuboctahedron]", "Ti": "4 Ti at 3.02 Å, 4 In at 3.06 Å and 4 Zr at 3.09 Å [cuboctahedron]", "In": "4 Zr at 3.02 Å, 4 Ti at 3.06 Å and 4 Hf at 3.22 Å [cuboctahedron]"}, "lowest_mixture_of_other_formulas": [{"formula": "Zr5In3", "space_group": "I4/mcm", "share_of_atoms": 0.4, "formation_energy_eV_per_atom": -0.375, "structure_is_by_analogy": true}, {"formula": "Hf3In", "space_group": "I4/mmm", "share_of_atoms": 0.244, "formation_energy_eV_per_atom": -0.185, "structure_is_by_analogy": true}, {"formula": "HfTi2", "space_group": "P6/mmm", "share_of_atoms": 0.2, "formation_energy_eV_per_atom": -0.017, "structure_is_from": "OQMD"}, {"formula": "Ti3In", "space_group": "I4/mmm", "share_of_atoms": 0.156, "formation_energy_eV_per_atom": -0.197, "structure_is_from": "the Materials Project"}], "energy_above_that_mixture_meV_per_atom": 52}, "notes_on_the_results": {"notes": ["The formation energy is relative to hcp Hf, ω-Zr (lower in r²SCAN than its usual form), ω-Ti (lower in r²SCAN than its usual form) and tetragonal In.", "DFT often gives a metal weak moments that the real one lacks, so this one's may not be real.", "In its magnetic order, a distortion strains the crystal by up to 0.3% and shifts atoms by up to 0.01 Å, which is averaged out in the structure that is given."]}, "run_times": {"relaxation_and_ground_state": ["The learned potential PET-MAD, first guess at the structure, which DFT may not use (8 atoms): 13 s on 4 vCPUs (AMD EPYC).", "r²SCAN single point, 13 runs (8 atoms): from 10 s (294 k-points, light settings) to 88 s (512 k-points, spin-polarised) on 4 vCPUs (AMD EPYC), summing to 6.1 min.", "r²SCAN single point, 5 runs (16 atoms): from 11 s (192 k-points, light settings) to 59 s (256 k-points, spin-polarised) on 16 vCPUs (AMD EPYC), summing to 2.3 min.", "r²SCAN relaxation (8 atoms, 216 k-points, 5 steps): 24 s on 4 vCPUs (AMD EPYC).", "r²SCAN relaxation, 3 runs (spin-polarised, 5 steps): from 16 s (8 atoms, 216 k-points) to 42 s (16 atoms, 108 k-points) on 16 vCPUs (AMD EPYC), summing to 79 s.", "r²SCAN single point with band energies (16 atoms, 256 k-points, bands at 210 k-points, spin-polarised): 81 s on 16 vCPUs (AMD EPYC).", "r²SCAN single point with density of states (16 atoms, 72 k-points, 576-point k-mesh for the density of states, spin-polarised): 35 s on 16 vCPUs (AMD EPYC).", "r²SCAN+SOC single point with density of states (16 atoms, 72 k-points, 576-point k-mesh for the density of states): 3.9 min on 16 vCPUs (AMD EPYC).", "Together these used 3.0 vCPU-hours."]}}